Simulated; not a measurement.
{"formula": "La5O4(SeO3)2Cl3", "space_group": "C2/m", "property": "refractive index and optical absorption", "method": {"name": "r²SCAN by independent particles, moved to HSE06's gap, without excitons, local fields, phonons or spin–orbit coupling", "program": "dft", "known_error": "In our tests on 54 crystals with direct gaps over 1.2 eV, it missed the refractive index measured below the gap by 3% on average, while Abbe numbers were about a quarter too high, and absorption near the edge was often only half the measured."}, "notes": ["Local fields, which are strong in a molecule or a molecular ion, would lower the index most along its bonds, and can halve the birefringence. r²SCAN misplaces the f levels of La, so the transitions from or to them are unreliable.", "The remaining notes are on the crystal's structure and ground state.", "The gap in r²SCAN is typically 20 to 30% too narrow, by our tests."], "structure": {"cell": {"a": 13.021, "b": 5.659, "c": 10.067, "beta": 92.34}, "sites": [["La", "2a", 0, 0, 0], ["La", "4i", 0.2927, 0, 0.1105], ["La", "4i", 0.388, 0, 0.7535], ["Se", "4i", 0.0807, 0, 0.6876], ["Cl", "2d", 0, 0.5, 0.5], ["Cl", "4i", 0.1735, 0, 0.3621], ["O", "4i", 0.206, 0, 0.7339], ["O", "8j", 0.0442, 0.2317, 0.7881], ["O", "8j", 0.1473, 0.2548, 0.0612]], "relaxed_in": "r²SCAN", "starting_structure": "a calculated one from the Open Quantum Materials Database"}, "values": {"refractive_index_at_long_wavelengths": 1.89, "electronic_permittivity": 3.58, "refractive_index_at_589_nm": 1.93, "refractive_index_at_589_nm_by_polarisation": {"at 28° from c": 1.87, "along b": 1.93, "at 26° from a": 1.97}, "birefringence_at_long_wavelengths": 0.095, "birefringence_at_589_nm": 0.101, "abbe_number": 40, "onset_of_direct_absorption_at_1_per_μm_eV": 5.63, "onset_above_band_gap_eV": 0.32, "onset_of_direct_absorption_at_10_per_μm_eV": 5.97, "direct_absorption_at_589_nm_per_μm": 0, "efficiency_of_an_ideal_solar_cell_0.5_μm_thick_by_direct_absorption_percent": 0.0}, "ground_state": {"method": "r²SCAN", "program": "dft", "energy_above_hull_meV_per_atom": 13, "magnetic_order": "none"}, "notes_on_the_results": {"notes": ["Every transition is moved up by 1.08 eV, which makes the least direct gap 5.35 eV, as in HSE06. The band gap in HSE06 is 5.31 eV, and without phonons nothing is absorbed between the two.", "The transition across r²SCAN's least direct gap, at Γ, is forbidden or nearly so: its Kane energy 2|p|²/m is under 0.01 eV. The first transition at that point whose mean Kane energy is 1 eV or more lies 1.75 eV higher.", "Some polarisation reaches 1 per μm at 5.61 eV, and at 5.78 eV all of them do, a spread of 0.17 eV. The first polarisation lies at 32° from a and the last along b, 90° apart.", "Up to 12 eV, the mean ε₂, smoothed by 0.1 eV, has peaks of 4.1 at 7.2 eV and 4.9 at 11.5 eV.", "The onsets share the error of HSE06's gap. In our tests on crystals other than halides to which it gave 4 to 6 eV, HSE06 missed 14 measured band gaps by 0.4 eV on average, nearly always too narrow, and 28 edges of absorption by as much, either way."]}, "run_times": {"this_property": ["HSE06 single point with band energies (20 atoms, 24 k-points, bands at 6 k-points): 51 s on 16 vCPUs (Intel Xeon).", "r²SCAN single point with independent-particle optics (20 atoms, 60 k-points, 217 bands, k·p interpolation between the k-points): 3.5 min on 4 vCPUs (Intel Xeon).", "r²SCAN single point with independent-particle optics (20 atoms, 60 k-points, 1 k-point for the optics, 100 empty bands): 60 s on 4 vCPUs (Intel Xeon).", "Together these used 32 vCPU-minutes."]}}